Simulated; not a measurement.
{"formula": "AgGaSe2", "space_group": "I-42d", "property": "the electronic and static permittivities, Born charges and optical vibrations at Γ", "method": {"name": "the dielectric response, starting from the crystal as relaxed in r²SCAN+D4", "program": "our DFT code", "as_run": ["Our DFT code calculated the response to a field by perturbation theory in r²SCAN, and the vibrations at Γ from displacements in r²SCAN+D4, for the relaxed crystal."], "in_general": "Perturbation theory gives the electronic permittivity and, except in most magnets, the Born charges. Where it can't take the ground state's functional, another stands in. Harmonic vibrations give the ions' part. Against measurements, r²SCAN's electronic permittivity was typically 5% off (HSE06's 2%), at worst 31% high or 66% low, and the top frequency 3%. Across 120 crystals, r²SCAN's static permittivity was typically 4% off below 20, and 21% above. Our DFT code gives the electrons' response and force constants. A repeat uses VASP. Our own scripts take slopes where runs give only forces or Berry phases, impose symmetry and sum rules, find the modes, and apply Gonze and Lee's formulas.", "caveats": ["In our tests r²SCAN's ε∞ was 7% above measurement in GaAs, but 29% in Cu₂O, whose band edge has d states."]}, "notes": ["Our DFT code calculated the response to a field by perturbation theory in r²SCAN, and the vibrations at Γ from displacements in r²SCAN+D4, for the relaxed crystal."], "caution": "Some of these results are doubtful; see the notes after them.", "structure": {"cell": {"a": 5.992, "c": 10.934}, "sites": [["Ag", "4a", 0, 0, 0], ["Ga", "4b", 0, 0, 0.5], ["Se", "8d", 0.2818, 0.25, 0.125]], "relaxed_in": "r²SCAN+D4", "starting_structure": "a measured one from the Crystallography Open Database"}, "values": {"electronic_permittivity": null, "static_permittivity": null, "refractive_index": null, "birefringence": null, "lowest_optical_vibration_at_Γ_in_cm⁻¹": null, "highest_vibration_at_Γ_without_the_longitudinal_shift_in_cm⁻¹": null, "highest_vibration_at_Γ_with_the_longitudinal_shift_in_cm⁻¹": null}, "notes_on_the_results": {"notes": ["This tool's values are printed only as calculated, and are too unsure to count as results. The response to a field didn't converge with the k-points. Our DFT code puts the error of ε∞ at 0.87.", "Electronic permittivity ε∞, with the ions held: 7.79 in the plane of a and b and 7.64 along c, with a mean of 7.74. Well below the gap and above the vibrations, the mean gives a refractive index of 2.782, and the birefringence is 0.026, with the lower index for a field along c. In r²SCAN, whose gaps are usually too narrow, the least direct gap is only 0.88 eV, so the index and the figures that follow from it may be too large. In our tests r²SCAN's ε∞ was 7% above measurement in GaAs, but 29% in Cu₂O, whose band edge has d states.", "Born charges in e, as means over directions: Ag +1.17, Ga +2.71, Se −1.94 (principal values −2.80, −1.71 and −1.31).", "Static permittivity, with the ions free and the cell held: 10.4 in the plane of a and b and 10.4 along c, with a mean of 10.4. Of the 2.69 that the ions add to the mean, 1.05 comes from the vibration at 242 cm⁻¹ (kinetic energy 62% Ga and 38% Se), 0.47 from that at 243 cm⁻¹ (60% Se and 40% Ga) and 0.46 from that at 150 cm⁻¹ (72% Se and 19% Ag). The lowest vibration that adds 0.1 or more is at 132 cm⁻¹ (39% Ag, 33% Se and 28% Ga), and adds 0.29. The polar vibrations' mean frequency, weighted by what each adds and taken over inverse squares, is 177 cm⁻¹. That leaves out those under 81 cm⁻¹, which together add only 0.10.", "Optical vibrations at Γ, without the longitudinal shift, in cm⁻¹: 22* (×2), 54*, 55, 81* (×2), 132* (×2), 150*, 155, 156, 159* (×2), 176, 207, 237, 242* (×2), 243*, 245* (×2). Those marked * are infrared-active. The lowest one's kinetic energy is 65% Ag and 31% Se, and the highest one's 53% Se and 47% Ga. With the field that a long polar wave brings, the highest frequency in any direction is 267 cm⁻¹, and that vibration's kinetic energy is 56% Ga and 43% Se."], "on_the_method": {"caveats": ["This tool's values are printed only as calculated, and are too unsure to count as results.", "In r²SCAN, whose gaps are usually too narrow, the least direct gap is only 0.88 eV, so the index and the figures that follow from it may be too large."]}}, "run_times": {"this_calculation": ["Our DFT code, r²SCAN+D4 finite-difference Γ-point phonons with their ground state (8 atoms, 147 k-points): 71 s on 16 vCPUs (Intel Xeon).", "Our DFT code, r²SCAN DFPT permittivity and Born charges with their ground state, 2 runs (8 atoms): 4.0 min (147 k-points, 256-point k-mesh for the field's response in a reduced basis) and 18 min (432 k-points, 1,008-point k-mesh for the field's response in a reduced basis) on 16 vCPUs.", "Together these used 6.1 vCPU-hours."]}}